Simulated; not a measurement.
{"material": "amorphous SiO₂/largely crystalline HfO₂ with an oxide layer of 50% Ac and 50% Sn", "family": "dipole layers between amorphous silica and largely crystalline hafnia", "design": {"dopant": "Ac", "codopant": "Sn", "share": 50}, "added_cations_1e14_per_cm2": {"Ac": 3.63, "Sn": 3.63}, "method": "Learned potentials made this structure. NEP89 quenched the two films, and PET-MAD relaxed them, and then, with every mass set to 25 u, melted the middle of the stack at 5000 K, held it at 3200 K for 4.5 ps, cooled it to 1400 K in 9 ps and then to 100 K, and relaxed it. r²SCAN at 500 eV (PAW, Γ point, dipole correction) then relaxed it for up to 12 steps, towards 0.12 eV/Å. Atoms tagged 0 stayed where the potentials put them, and those tagged 2 moved as one body. The undoped stacks' and crystalline oxides' values were calculated beforehand in the DFT code, with the same PAW files. A threshold shift is the vacuum step of a blank, which is the same stack with a layer of HfO₂, less this stack's.", "check_against_measurements": "This method missed its check: for six elements, differences between mean shifts were 0.32 V off, where 0.25 was allowed and predicting no change gives 0.44. That supports a large change's direction, and not its size. The other quantities are unchecked. No measured shift was compared for Ac. No measured shift was compared for Sn.", "limits": "There is no silicon channel, gate metal or fixed charge, and the layer was put at the interface by hand. The potentials have no explicit long-range electrostatics. PET-MAD's energies favour large dipoles more than r²SCAN's do, so it probably exaggerates differences between layers. The slab's free faces can set its gap. The melt's height is fixed by an assumed volume for each oxide, which the added thickness mostly repeats.", "note": "This is one small glass. Its step scatters from glass to glass by 0.6 to 1.2 V, depending on the layer, so only the mean of many is a prediction. A state's shares are as the DFT code divides it among the atoms, and another division would give other shares.", "zero_of_the_shifts": "The blank only adds HfO₂ to HfO₂, which should shift nothing, yet its vacuum step lies 0.26 ± 0.05 V from that of the stack with no layer, for an unknown cause. So the zero of these shifts is unsure by about that much, and those from the blank were mostly more negative than the measured ones.", "threshold_shift_of_all_cells_V": {"mean": -0.503, "standard_error": 0.077, "cells": 111, "mean_from_the_stack_with_no_layer": -0.244}, "r2SCAN": {"vacuum_step_hafnia_less_silica_eV": -0.54, "slab_gap_eV": 1.846, "highest_filled_state_shares": {"O": 0.88, "Si": 0.0, "Hf": 0.0, "Sn": 0.0, "Ac": 0.11}, "lowest_empty_state_shares": {"O": 0.55, "Si": 0.01, "Hf": 0.02, "Sn": 0.41, "Ac": 0.01}, "threshold_shift_V": -1.048, "largest_force_left_eV_per_angstrom": 0.472, "dopants": {"Ac": {"effective_coordination_number": 4.59, "oxygen_bond_angstrom": 2.452, "share_of_its_oxygens_on_Si": 0.42, "share_of_its_oxygens_on_Hf": 0.25}, "Sn": {"effective_coordination_number": 4.77, "oxygen_bond_angstrom": 2.036, "share_of_its_oxygens_on_Si": 0.06, "share_of_its_oxygens_on_Hf": 0.76}}, "Si_O_Si_bridges": 45, "oxygens_on_one_Si": 6, "O_O_bonds": 0}, "structure_from_the_learned_potentials": {"cell_angstrom": [10.5, 10.5, 30.0], "elements": "O Si O O Si O O O O O O O Si Si O O Si Si O O Si O O O O O O Si Si O Si Si O Si Si Si O Si O O O Si Si O O O O O Si Si O O Si Si O O O O O O Si O O O O Si O O O O Si O O O O Hf O O Hf O O O O O O O Hf O O O O O O Hf O O O O Hf O O O Hf Hf O O Hf Hf O O O O O O O O Hf O Hf O Hf Hf O Hf O Hf O Hf O Hf Hf O Hf O O Hf O Hf Hf O O Hf O Hf Sn O O O O O O Ac Sn Sn O Ac Ac O O O Ac O O Sn O O", "tags": "1110101000100111000001001001111110110001010111110001001000010100101100101222221122111122212121221122121111222111111212221222212121112121222112111111111111111111111111", "positions_angstrom": [[1.128, 4.228, 12.069], [1.836, 8.308, 12.188], [10.347, 1.962, 11.235], [10.174, 3.996, 5.397], [5.575, 10.106, 11.062], [6.128, 1.006, 5.875], [5.696, 1.097, 10.412], [4.032, 7.667, 8.499], [0.287, 7.834, 7.713], [8.171, 8.088, 8.063], [6.714, 9.057, 10.53], [9.475, 1.37, 5.789], [5.433, 10.312, 6.77], [3.119, 3.975, 9.691], [9.797, 8.593, 10.033], [8.081, 1.406, 9.8], [9.619, 8.668, 8.463], [2.504, 10.096, 7.031], [2.319, 4.42, 5.776], [2.261, 8.677, 6.229], [0.765, 8.012, 6.169], [6.957, 6.592, 10.151], [1.303, 0.606, 6.658], [10.314, 9.224, 5.558], [5.827, 7.011, 12.38], [5.412, 8.695, 6.452], [7.575, 3.194, 5.699], [2.396, 5.301, 12.063], [2.846, 0.452, 13.984], [2.809, 5.392, 10.472], [6.853, 7.661, 11.363], [8.787, 1.39, 11.311], [10.008, 4.251, 10.049], [4.936, 7.294, 7.194], [4.034, 2.971, 12.429], [0.578, 3.329, 10.812], [6.409, 2.52, 8.002], [6.594, 1.3, 9.063], [6.242, 6.45, 7.642], [1.769, 3.057, 9.739], [8.523, 5.543, 8.621], [9.436, 8.832, 11.584], [10.264, 0.127, 6.442], [5.442, 2.839, 13.147], [1.78, 0.948, 15.138], [6.168, 9.517, 18.92], [4.107, 3.205, 10.758], [4.214, 9.456, 10.536], [9.132, 2.937, 6.106], [0.816, 5.0, 6.03], [6.099, 10.469, 8.252], [2.136, 8.175, 10.584], [6.217, 2.586, 6.376], [9.75, 4.507, 8.495], [2.497, 9.519, 13.066], [9.269, 3.171, 7.71], [0.504, 5.069, 7.628], [4.152, 6.164, 6.318], [0.719, 6.55, 5.465], [4.193, 0.046, 14.71], [3.755, 4.588, 6.549], [9.034, 4.487, 16.712], [2.544, 9.824, 8.623], [3.454, 4.271, 8.112], [0.258, 8.469, 12.403], [7.463, 6.754, 8.634], [4.128, 0.777, 17.394], [5.698, 10.025, 12.626], [3.888, 0.28, 6.629], [4.923, 3.544, 6.05], [3.252, 8.699, 9.532], [9.679, 10.195, 7.905], [8.971, 2.737, 18.679], [2.739, 2.48, 22.583], [0.013, 2.472, 22.777], [4.143, 7.721, 23.073], [2.771, 0.723, 24.534], [8.023, 0.724, 24.534], [2.316, 1.467, 17.381], [0.989, 6.072, 18.169], [0.007, 5.968, 22.782], [8.017, 4.223, 24.548], [8.734, 4.21, 20.983], [6.878, 0.964, 17.397], [6.734, 7.829, 20.73], [3.986, 3.939, 20.811], [9.39, 4.219, 23.073], [2.767, 4.22, 24.543], [0.332, 0.717, 24.592], [3.154, 7.189, 15.747], [2.73, 5.966, 22.586], [3.965, 6.09, 18.438], [7.98, 5.966, 22.587], [10.496, 4.266, 18.349], [7.99, 2.482, 22.587], [0.014, 9.467, 22.774], [7.777, 2.691, 15.294], [4.026, 7.97, 20.948], [1.481, 2.471, 24.165], [8.02, 7.719, 24.538], [6.574, 7.413, 17.682], [5.578, 7.726, 24.603], [7.575, 9.376, 17.136], [10.175, 7.74, 18.861], [1.141, 8.345, 20.046], [6.261, 2.751, 19.228], [4.143, 4.223, 23.072], [6.732, 2.474, 24.17], [5.26, 9.471, 22.781], [6.089, 5.628, 19.882], [3.378, 2.916, 18.518], [0.966, 3.079, 16.991], [9.03, 5.945, 18.881], [0.948, 3.54, 19.94], [9.22, 7.695, 20.894], [0.328, 7.72, 24.598], [7.918, 6.075, 20.557], [5.583, 0.723, 24.595], [9.395, 7.717, 23.07], [5.576, 4.223, 24.601], [7.793, 9.543, 20.51], [4.149, 0.724, 23.069], [2.768, 7.719, 24.54], [6.727, 5.972, 24.173], [5.264, 2.475, 22.78], [8.069, 2.301, 20.487], [5.256, 5.974, 22.786], [2.713, 9.392, 20.321], [2.737, 9.47, 22.584], [4.847, 4.36, 18.977], [5.265, 7.577, 19.319], [9.209, 0.724, 20.97], [1.48, 9.467, 24.165], [6.533, 9.199, 15.477], [7.989, 9.47, 22.585], [2.549, 2.533, 20.399], [0.326, 4.218, 24.599], [9.4, 0.719, 23.067], [6.73, 9.471, 24.167], [1.849, 0.797, 19.17], [6.313, 4.478, 17.33], [1.476, 5.967, 24.169], [9.334, 4.641, 13.688], [5.367, 0.879, 18.966], [2.507, 7.272, 17.544], [6.743, 6.097, 14.966], [3.039, 1.721, 12.877], [2.265, 6.792, 12.707], [8.978, 10.349, 11.836], [9.046, 10.308, 16.04], [0.93, 8.621, 17.381], [7.198, 4.696, 13.139], [7.548, 2.895, 17.273], [7.66, 6.029, 16.717], [8.318, 7.776, 12.095], [6.459, 0.877, 14.399], [4.882, 7.944, 14.454], [8.078, 2.163, 12.505], [6.711, 0.755, 20.634], [8.864, 9.311, 18.827], [10.137, 2.92, 14.755], [8.961, 7.654, 16.739], [3.571, 8.703, 18.582], [10.373, 8.797, 15.54], [3.476, 4.465, 12.931], [3.903, 0.742, 20.701]]}, "structure_after_r2SCAN": {"cell_angstrom": [10.5, 10.5, 30.0], "elements": "O Si O O Si O O O O O O O Si Si O O Si Si O O Si O O O O O O Si Si O Si Si O Si Si Si O Si O O O Si Si O O O O O Si Si O O Si Si O O O O O O Si O O O O Si O O O O Si O O O O Hf O O Hf O O O O O O O Hf O O O O O O Hf O O O O Hf O O O Hf Hf O O Hf Hf O O O O O O O O Hf O Hf O Hf Hf O Hf O Hf O Hf O Hf Hf O Hf O O Hf O Hf Hf O O Hf O Hf Sn O O O O O O Ac Sn Sn O Ac Ac O O O Ac O O Sn O O", "tags": "1110101000100111000001001001111110110001010111110001001000010100101100101222221122111122212121221122121111222111111212221222212121112121222112111111111111111111111111", "positions_angstrom": [[1.11, 3.995, 12.049], [1.851, 8.204, 12.117], [10.36, 1.835, 11.105], [10.174, 3.996, 5.397], [5.539, 10.19, 11.085], [6.128, 1.006, 5.875], [5.641, 1.153, 10.378], [4.032, 7.667, 8.499], [0.287, 7.834, 7.713], [8.171, 8.088, 8.063], [6.733, 9.186, 10.583], [9.475, 1.37, 5.789], [5.433, 10.312, 6.77], [3.06, 3.952, 9.638], [9.832, 8.612, 10.044], [8.06, 1.392, 9.808], [9.619, 8.668, 8.463], [2.504, 10.096, 7.031], [2.319, 4.42, 5.776], [2.261, 8.677, 6.229], [0.765, 8.012, 6.169], [6.948, 6.677, 10.147], [1.303, 0.606, 6.658], [10.314, 9.224, 5.558], [5.818, 7.17, 12.358], [5.412, 8.695, 6.452], [7.575, 3.194, 5.699], [2.267, 5.198, 12.023], [2.884, 0.327, 13.664], [2.646, 5.326, 10.437], [6.873, 7.764, 11.34], [8.781, 1.387, 11.302], [10.033, 4.224, 10.037], [4.936, 7.294, 7.194], [4.032, 2.998, 12.298], [0.573, 3.204, 10.713], [6.409, 2.52, 8.002], [6.594, 1.3, 9.063], [6.242, 6.45, 7.642], [1.76, 2.966, 9.639], [8.523, 5.543, 8.621], [9.47, 8.87, 11.595], [10.264, 0.127, 6.442], [5.456, 3.014, 12.982], [1.396, 0.522, 14.43], [6.614, 10.142, 18.778], [4.099, 3.235, 10.661], [4.228, 9.452, 10.53], [9.132, 2.937, 6.106], [0.816, 5.0, 6.03], [6.099, 10.469, 8.252], [2.142, 8.088, 10.526], [6.217, 2.586, 6.376], [9.75, 4.507, 8.495], [2.769, 9.334, 12.871], [9.269, 3.171, 7.71], [0.504, 5.069, 7.628], [4.152, 6.164, 6.318], [0.719, 6.55, 5.465], [4.065, 0.245, 14.723], [3.755, 4.588, 6.549], [9.48, 5.024, 16.47], [2.544, 9.824, 8.623], [3.454, 4.271, 8.112], [0.32, 8.633, 12.46], [7.463, 6.754, 8.634], [4.573, 1.412, 17.265], [5.659, 10.244, 12.661], [3.888, 0.28, 6.629], [4.923, 3.544, 6.05], [3.261, 8.698, 9.522], [9.679, 10.195, 7.905], [9.417, 3.376, 18.482], [3.235, 3.133, 22.414], [0.509, 3.125, 22.609], [4.639, 8.374, 22.905], [3.267, 1.376, 24.366], [8.519, 1.376, 24.366], [2.802, 2.15, 17.476], [1.397, 6.733, 17.987], [0.503, 6.621, 22.614], [8.513, 4.875, 24.38], [9.246, 4.862, 20.78], [7.326, 1.556, 17.297], [7.248, 8.473, 20.565], [4.445, 4.626, 20.669], [9.886, 4.872, 22.905], [3.263, 4.873, 24.375], [0.828, 1.37, 24.424], [3.187, 7.738, 15.556], [3.226, 6.619, 22.417], [4.467, 6.742, 18.208], [8.476, 6.619, 22.419], [10.953, 4.845, 18.069], [8.486, 3.135, 22.419], [0.51, 10.119, 22.606], [7.886, 3.264, 15.127], [4.535, 8.625, 20.776], [1.977, 3.124, 23.997], [8.516, 8.372, 24.37], [7.164, 8.04, 17.58], [6.074, 8.379, 24.434], [7.931, 9.991, 17.002], [10.635, 8.361, 18.753], [1.668, 8.934, 19.842], [6.714, 3.389, 19.093], [4.639, 4.876, 22.904], [7.228, 3.127, 24.002], [5.756, 10.124, 22.613], [6.538, 6.282, 19.769], [3.861, 3.555, 18.435], [1.411, 3.541, 16.782], [9.415, 6.594, 18.591], [1.437, 4.18, 19.668], [9.738, 8.298, 20.681], [0.824, 8.373, 24.429], [8.396, 6.699, 20.38], [6.079, 1.376, 24.427], [9.891, 8.37, 22.902], [6.072, 4.875, 24.433], [8.29, 10.189, 20.344], [4.645, 1.377, 22.901], [3.264, 8.372, 24.372], [7.223, 6.624, 24.005], [5.76, 3.128, 22.612], [8.561, 2.947, 20.323], [5.752, 6.627, 22.618], [3.194, 10.031, 20.216], [3.234, 10.123, 22.416], [5.337, 5.023, 18.846], [5.752, 8.222, 19.177], [9.703, 1.373, 20.777], [1.976, 10.12, 23.997], [6.821, 9.74, 15.436], [8.486, 10.123, 22.417], [3.007, 3.234, 20.343], [0.822, 4.871, 24.431], [9.896, 1.372, 22.899], [7.226, 10.124, 23.999], [2.306, 1.442, 19.199], [6.788, 5.126, 17.247], [1.972, 6.619, 24.001], [9.476, 4.967, 13.436], [5.828, 1.52, 18.87], [2.944, 7.911, 17.424], [7.122, 6.637, 14.888], [3.092, 1.67, 12.678], [2.04, 6.665, 12.656], [8.935, 10.357, 11.856], [9.386, 11.039, 15.814], [1.388, 9.405, 17.227], [7.294, 4.971, 13.13], [7.947, 3.499, 17.1], [8.164, 6.623, 16.55], [8.35, 7.798, 12.068], [6.473, 1.337, 14.367], [5.185, 8.311, 14.429], [8.171, 2.263, 12.486], [7.209, 1.388, 20.466], [9.331, 9.905, 18.612], [10.304, 3.273, 14.473], [9.477, 8.358, 16.339], [4.026, 9.335, 18.418], [10.827, 9.741, 15.615], [3.391, 4.416, 12.884], [4.418, 1.4, 20.549]]}, "run_times": ["melt and quench of 2 cells with the learned potential PET-MAD, 64 runs (166 atoms): 2,729 to 7,114 s each on 4 vCPUs (AMD EPYC, Intel Xeon).", "r²SCAN relaxation, 127 runs (166 atoms): 375 to 3,554 s each on 16 vCPUs (AMD EPYC, Intel Xeon).", "HSE06 single point, 3 runs (166 atoms): 745 to 1,917 s each on 16 vCPUs (AMD EPYC, Intel Xeon)."]}